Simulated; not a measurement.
{"series": "Cl in place of Co at the interfaces of CoSi2 (fluorite)", "what_changes": "the other material or the faces that meet", "about": "These values are gathered from the members' own records, and the series may have further members that aren't given here. A pair of members is compared in the methods that have both. The methods disagree on it if two put it in opposite orders, each by more than any stated margin, and it's otherwise too close to tell if one is within that margin. Signs are counted likewise. A percentage is null where the mean size is within the margin. Agreement between methods doesn't show that they're right.", "quantities": [{"quantity": "segregation energy, in eV: the guest's lowest form at the interface less its lowest in the bulk, so negative where it's bound"}, {"quantity": "change in the ideal work of separation, in eV for each guest, when the interface is parted into two free faces, with the guest on the face of the wire", "methods_and_checks": [{"for": ["coincidence interface of Si-terminated CoSi2(111) with two sheets of graphene"], "about": "r²SCAN+rVV10 relaxations, from a learned potential's search, with the other methods as single points on those structures, scaled to their own lattices. They're at 0 K, with one guest in a small periodic cell. A guest is kept to its named sort of site, in the bulk too, though it may prefer another. In our tests on 6 cases at interfaces, twice the area moved the lowest segregation energy by 0.04 eV on average (8% of the mean size, and at most 0.11 eV), and the change in the work of separation by 0.07 eV on average (8% of the mean size, and at most 0.18 eV). Harder searches on other potentials found a form over 0.05 eV lower, in the bulk or at the interface, in none of 20 random cases, and on the faces in 4 of 20. None of those tests had a compound wire or SiO2. This sort missed its lab check, of the sign of a guest's effect on adhesion. With the guest in the lowest form that counted on either face, r²SCAN (in some cases r²SCAN+rVV10) had the right sign in 12 of 13 cases where it lowers a measured adhesion, and in 6 of 11 where it raises one (3 of 11 before we found values on oxides' faces unsound, and stopped counting them). With the guest kept on the wire's face those were 9 of 13 and 9 of 11. Most of the measurements are loose, and a bare face can be far more reactive than a real one."}, {"for": ["coincidence interface of Si-terminated CoSi2(111) with Si-terminated 3C-SiC(111)", "coincidence interface of Si-terminated CoSi2(111) with β-Si3N4(0001)", "coincidence interface of Si-terminated CoSi2(111) with N-terminated WC-type TaN(0001)", "coincidence interface of Si-terminated CoSi2(111) with N-terminated wurtzite AlN(000-1)", "coincidence interface of Si-terminated CoSi2(111) with Ru(0001)", "coincidence interface of Si-terminated CoSi2(111) with Ta-terminated WC-type TaN(0001)", "coincidence interface of Si-terminated CoSi2(111) with bcc Ta(110)", "coincidence interface of Si-terminated CoSi2(111) with Ti(0001)"], "about": "r²SCAN relaxations, from a learned potential's search, with the other methods as single points on those structures, scaled to their own lattices. They're at 0 K, with one guest in a small periodic cell. A guest is kept to its named sort of site, in the bulk too, though it may prefer another. In our tests on 6 cases at interfaces, twice the area moved the lowest segregation energy by 0.04 eV on average (8% of the mean size, and at most 0.11 eV), and the change in the work of separation by 0.07 eV on average (8% of the mean size, and at most 0.18 eV). Harder searches on other potentials found a form over 0.05 eV lower, in the bulk or at the interface, in none of 20 random cases, and on the faces in 4 of 20. None of those tests had a compound wire or SiO2. This sort missed its lab check, of the sign of a guest's effect on adhesion. With the guest in the lowest form that counted on either face, r²SCAN (in some cases r²SCAN+rVV10) had the right sign in 12 of 13 cases where it lowers a measured adhesion, and in 6 of 11 where it raises one (3 of 11 before we found values on oxides' faces unsound, and stopped counting them). With the guest kept on the wire's face those were 9 of 13 and 9 of 11. Most of the measurements are loose, and a bare face can be far more reactive than a real one."}], "members": [{"member": "coincidence interface of Si-terminated CoSi2(111) with two sheets of graphene", "r²SCAN+rVV10": -0.84, "rev-vdW-DF2": -0.71, "RPBE+D4": -0.64}, {"member": "coincidence interface of Si-terminated CoSi2(111) with Si-terminated 3C-SiC(111)", "note": "A form at the interface that relaxed about 0.4 eV lower isn't counted, since in it the guest or a host's atom moved to the other element's site. In r²SCAN, PBEsol and RPBE, on the faces, the cell without the guest is magnetic, and the guest can change its moments.", "r²SCAN": -3.22, "PBEsol": -2.77, "RPBE": -2.93}, {"member": "coincidence interface of Si-terminated CoSi2(111) with β-Si3N4(0001)", "note": "This cell is only 7.5 Å wide, so its energies depend on the coverage. In r²SCAN, on the faces, the final single point has forces of up to 0.58 eV/Å, so the form may lie somewhat lower. So its faces are metastable, and the value of a guest that disturbs them is unsure by up to about 0.8 eV. The bare Si3N4 is rough and soft. ", "r²SCAN": -2.42, "PBEsol": -2.0, "RPBE": -2.4}, {"member": "coincidence interface of Si-terminated CoSi2(111) with N-terminated WC-type TaN(0001)", "note": "The clean CoSi2 parts more easily within itself, so this isn't where the joint would break, and its own atoms may also gain by staying on the other face. So its faces are metastable, and the value of a guest that disturbs them is unsure by up to about 1.6 eV.", "r²SCAN": -2.4, "PBEsol": -2.03, "RPBE": -2.34}, {"member": "coincidence interface of Si-terminated CoSi2(111) with N-terminated wurtzite AlN(000-1)", "note": "A form that counts at the interface moves three or more of the host's atoms by over 0.6 Å in this narrow cell, so its energy may depend on the coverage. In r²SCAN, PBEsol and RPBE, on the faces, the cell without the guest is magnetic, and the guest can change its moments. The clean CoSi2 parts more easily within itself, so this isn't where the joint would break, and its own atoms may also gain by staying on the other face.", "r²SCAN": -2.33, "PBEsol": -2.24, "RPBE": -2.14}, {"member": "coincidence interface of Si-terminated CoSi2(111) with Ru(0001)", "note": "The clean CoSi2 parts more easily within itself, so this isn't where the joint would break, and its own atoms may also gain by staying on the other face.", "r²SCAN": -3.04, "PBEsol": -2.67, "RPBE": -2.78}, {"member": "coincidence interface of Si-terminated CoSi2(111) with Ta-terminated WC-type TaN(0001)", "note": "The clean CoSi2 parts more easily within itself, so this isn't where the joint would break, and its own atoms may also gain by staying on the other face.", "r²SCAN": -3.64, "PBEsol": -3.01, "RPBE": -3.25}, {"member": "coincidence interface of Si-terminated CoSi2(111) with bcc Ta(110)", "note": "The clean CoSi2 parts more easily within itself, so this isn't where the joint would break, and its own atoms may also gain by staying on the other face.", "r²SCAN": -3.15, "PBEsol": -2.61, "RPBE": -2.91}, {"member": "coincidence interface of Si-terminated CoSi2(111) with Ti(0001)", "note": "A form at the interface that relaxed about 2.2 eV lower isn't counted, since in it the materials mixed. A form that counts at the interface moves three or more of the host's atoms by over 0.6 Å in this narrow cell, so its energy may depend on the coverage. In r²SCAN, at the interface, the cell without the guest is magnetic, which may be an artefact. In r²SCAN, PBEsol and RPBE, on the faces, the cell without the guest is magnetic, and the guest can change its moments. The clean CoSi2 parts more easily within itself, so this isn't where the joint would break, and its own atoms may also gain by staying on the other face.", "r²SCAN": -3.45, "PBEsol": -2.81, "RPBE": -3.15}], "agreement": {"margin": 0.05, "all methods": {"on_each_member's_sign": {"agree": 9, "disagree": 0}, "on_each_pair's_order": {"agree": 22, "disagree": 3, "too_close_to_tell": 3}}, "PBEsol against r²SCAN": {"on_each_member's_sign": {"agree": 8, "disagree": 0}, "on_each_pair's_order": {"agree": 23, "disagree": 3, "too_close_to_tell": 2}, "mean_difference": 0.439, "mean_absolute_difference_as_percent_of_the_mean_size": 14.8, "mean_absolute_difference_in_changes_between_members_as_percent_of_their_mean_size": 33.6}, "RPBE against r²SCAN": {"on_each_member's_sign": {"agree": 8, "disagree": 0}, "on_each_pair's_order": {"agree": 26, "disagree": 0, "too_close_to_tell": 2}, "mean_difference": 0.219, "mean_absolute_difference_as_percent_of_the_mean_size": 7.4, "mean_absolute_difference_in_changes_between_members_as_percent_of_their_mean_size": 24.3}}}, {"quantity": "change in the ideal work of separation, in eV for each guest, when the interface is parted into two free faces, with the guest on the face of the other material", "methods_and_checks": [{"for": ["coincidence interface of Si-terminated CoSi2(111) with two sheets of graphene"], "about": "r²SCAN+rVV10 relaxations, from a learned potential's search, with the other methods as single points on those structures, scaled to their own lattices. They're at 0 K, with one guest in a small periodic cell. A guest is kept to its named sort of site, in the bulk too, though it may prefer another. In our tests on 6 cases at interfaces, twice the area moved the lowest segregation energy by 0.04 eV on average (8% of the mean size, and at most 0.11 eV), and the change in the work of separation by 0.07 eV on average (8% of the mean size, and at most 0.18 eV). Harder searches on other potentials found a form over 0.05 eV lower, in the bulk or at the interface, in none of 20 random cases, and on the faces in 4 of 20. None of those tests had a compound wire or SiO2. This sort missed its lab check, of the sign of a guest's effect on adhesion. With the guest in the lowest form that counted on either face, r²SCAN (in some cases r²SCAN+rVV10) had the right sign in 12 of 13 cases where it lowers a measured adhesion, and in 6 of 11 where it raises one (3 of 11 before we found values on oxides' faces unsound, and stopped counting them). With the guest kept on the wire's face those were 9 of 13 and 9 of 11. Most of the measurements are loose, and a bare face can be far more reactive than a real one."}, {"for": ["coincidence interface of Si-terminated CoSi2(111) with β-Si3N4(0001)", "coincidence interface of Si-terminated CoSi2(111) with Ta-terminated WC-type TaN(0001)", "coincidence interface of Si-terminated CoSi2(111) with bcc Ta(110)", "coincidence interface of Si-terminated CoSi2(111) with Ti(0001)"], "about": "r²SCAN relaxations, from a learned potential's search, with the other methods as single points on those structures, scaled to their own lattices. They're at 0 K, with one guest in a small periodic cell. A guest is kept to its named sort of site, in the bulk too, though it may prefer another. In our tests on 6 cases at interfaces, twice the area moved the lowest segregation energy by 0.04 eV on average (8% of the mean size, and at most 0.11 eV), and the change in the work of separation by 0.07 eV on average (8% of the mean size, and at most 0.18 eV). Harder searches on other potentials found a form over 0.05 eV lower, in the bulk or at the interface, in none of 20 random cases, and on the faces in 4 of 20. None of those tests had a compound wire or SiO2. This sort missed its lab check, of the sign of a guest's effect on adhesion. With the guest in the lowest form that counted on either face, r²SCAN (in some cases r²SCAN+rVV10) had the right sign in 12 of 13 cases where it lowers a measured adhesion, and in 6 of 11 where it raises one (3 of 11 before we found values on oxides' faces unsound, and stopped counting them). With the guest kept on the wire's face those were 9 of 13 and 9 of 11. Most of the measurements are loose, and a bare face can be far more reactive than a real one."}], "members": [{"member": "coincidence interface of Si-terminated CoSi2(111) with two sheets of graphene", "r²SCAN+rVV10": 1.89, "rev-vdW-DF2": 1.82, "RPBE+D4": 1.99}, {"member": "coincidence interface of Si-terminated CoSi2(111) with β-Si3N4(0001)", "note": "This cell is only 7.5 Å wide, so its energies depend on the coverage. In r²SCAN, on the faces, the final single point has forces of up to 0.58 eV/Å, so the form may lie somewhat lower. So its faces are metastable, and the value of a guest that disturbs them is unsure by up to about 0.8 eV. The bare Si3N4 is rough and soft. ", "r²SCAN": -2.08, "PBEsol": -1.66, "RPBE": -2.13}, {"member": "coincidence interface of Si-terminated CoSi2(111) with Ta-terminated WC-type TaN(0001)", "note": "The clean CoSi2 parts more easily within itself, so this isn't where the joint would break, and its own atoms may also gain by staying on the other face.", "r²SCAN": -5.1, "PBEsol": -4.45, "RPBE": -4.49}, {"member": "coincidence interface of Si-terminated CoSi2(111) with bcc Ta(110)", "note": "The clean CoSi2 parts more easily within itself, so this isn't where the joint would break, and its own atoms may also gain by staying on the other face.", "r²SCAN": -4.58, "PBEsol": -3.96, "RPBE": -4.09}, {"member": "coincidence interface of Si-terminated CoSi2(111) with Ti(0001)", "note": "A form at the interface that relaxed about 2.2 eV lower isn't counted, since in it the materials mixed. A form that counts at the interface moves three or more of the host's atoms by over 0.6 Å in this narrow cell, so its energy may depend on the coverage. In r²SCAN, at the interface, the cell without the guest is magnetic, which may be an artefact. In r²SCAN, PBEsol and RPBE, on the faces, the cell without the guest is magnetic, and the guest can change its moments. The clean CoSi2 parts more easily within itself, so this isn't where the joint would break, and its own atoms may also gain by staying on the other face.", "r²SCAN": -5.06, "PBEsol": -4.4, "RPBE": -4.64}], "agreement": {"margin": 0.05, "all methods": {"on_each_member's_sign": {"agree": 5, "disagree": 0}, "on_each_pair's_order": {"agree": 5, "disagree": 0, "too_close_to_tell": 1}}, "PBEsol against r²SCAN": {"on_each_member's_sign": {"agree": 4, "disagree": 0}, "on_each_pair's_order": {"agree": 5, "disagree": 0, "too_close_to_tell": 1}, "mean_difference": 0.587, "mean_absolute_difference_as_percent_of_the_mean_size": 14.0, "mean_absolute_difference_in_changes_between_members_as_percent_of_their_mean_size": 7.9}, "RPBE against r²SCAN": {"on_each_member's_sign": {"agree": 4, "disagree": 0}, "on_each_pair's_order": {"agree": 5, "disagree": 0, "too_close_to_tell": 1}, "mean_difference": 0.367, "mean_absolute_difference_as_percent_of_the_mean_size": 9.3, "mean_absolute_difference_in_changes_between_members_as_percent_of_their_mean_size": 21.5}}}]}